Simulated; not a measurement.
{"formula": "NbC", "space_group": "Fm-3m", "property": "the optical frequencies, with the atoms that move in each", "method": {"name": "lattice dynamics at Γ, starting from the crystal as relaxed in HSEsol", "program": "our DFT code", "run_in": "HSEsol", "as_run": ["Our DFT code calculated the vibrations at Γ from displacements in HSEsol, for the relaxed crystal. No second code here has checked a metal's vibrations in a hybrid."], "in_general": "The harmonic frequencies at the zone centre of the primitive cell are calculated in the ground state's own method and magnetic order, for a metal or an insulator. They leave out the longitudinal shift, anharmonicity and the rest of the zone, so they can't show that a crystal is stable. Against 15 or more crystals' measurements, r²SCAN's and HSE06's highest frequency was typically 2 or 3% off, more if soft. Our DFT code gives the force constants, or VASP the forces on displaced atoms, from which our own scripts take them. The scripts impose the crystal's symmetry and the acoustic sum rule, and find the modes."}, "caution": "Some of these results are doubtful; see the notes after them.", "structure": {"cell": {"a": 4.432}, "sites": [["Nb", "4a", 0, 0, 0], ["C", "4b", 0.5, 0.5, 0.5]], "relaxed_in": "HSEsol", "starting_structure": "a measured one from the Crystallography Open Database"}, "values": {"lowest_optical_vibration_at_Γ_in_cm⁻¹": 562, "highest_vibration_at_Γ_without_the_longitudinal_shift_in_cm⁻¹": 562}, "notes_on_the_results": {"notes": ["Our DFT code calculated the vibrations at Γ from displacements in HSEsol, for the relaxed crystal. No second code here has checked a metal's vibrations in a hybrid.", "Optical vibrations at Γ in cm⁻¹: 562 (×3). Its kinetic energy is 89% C and 11% Nb.", "Each element's frequency in cm⁻¹, if one of its atoms moved in every primitive cell, all in step, with the other atoms held, as a root mean square over sites and directions: Nb 190 and C 529. That leaves out the forces between an atom and its own copies, the nearest 3.1 Å away, so an atom that moved alone could be far faster. The root mean square of all the frequencies at Γ, with the three acoustic ones as zero, is 397 cm⁻¹."]}, "run_times": {"this_calculation": ["Our DFT code, HSEsol finite-difference Γ-point phonons with their ground state (2 atoms, 21×21×21 k-mesh): 54 s on 32 vCPUs (AMD EPYC).", "Our DFT code, r²SCAN single point with band energies (2 atoms, 2,000 k-points, bands at 298 k-points): 7 s on 4 vCPUs (Intel Xeon).", "Together these used 29 vCPU-minutes."]}}